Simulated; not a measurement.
{"formula": "Mn2Pd6B", "space_group": "P4/mmm", "property": "orbital make-up of the electronic states", "method": {"name": "r²SCAN, with Löwdin's projections of the states", "program": "our DFT code", "known_error": "In our tests on 61 crystals, our DFT code and VASP agreed within 0.05 eV on a centre and 1 point on a share nine times in ten, but another choice of orbitals often changes a share by 10 to 60% of itself, and typically moves a centre by 0.1 eV, or by 0.3 for an early metal's d and 0.7 for a metal's p."}, "notes": ["Our DFT code projects the states on free atoms' orbitals, made orthogonal by Löwdin's method, and our own script averages over energy, so counts and shares are approximate.", "A shell's centre is the mean energy of the middle 80% of its filled states, over all its element's atoms, and its marks are the means around their 10% and 90% points. Its count includes its share of the bonds, so a formally empty shell has one too.", "Energies are from the Fermi level, and states are counted down to −12 eV, or −17 for B 2p. A shell may have gaps between its marks, so its centre is a mean and needn't be a level. Weight in a distant band can pull a mark far out, and the centre too.", "Densities of states are of both spins, and are converged to about 5%, except beside narrow peaks and in dips. Those at the Fermi level are averaged over about 0.1 eV, so beside a steep edge they take in its tail.", "The remaining notes are on the crystal's structure and ground state.", "r²SCAN can give a metal moments that are too large, or that the real one lacks, and can choose the wrong order."], "caution": "Some of these results are doubtful; see the notes after them.", "structure": {"cell": {"a": 4.127, "c": 7.638}, "sites": [["Mn", "2g", 0, 0, 0.2659], ["Pd", "2e", 0, 0.5, 0.5], ["Pd", "2f", 0, 0.5, 0], ["Pd", "2h", 0.5, 0.5, 0.2636], ["B", "1c", 0.5, 0.5, 0]], "relaxed_in": "r²SCAN", "starting_structure": "a calculated one, made by putting other elements into a structure from the Materials Project or the Crystallography Open Database and relaxing it with the learned potential PET-OMat"}, "values": {"filled_shells": {"Mn 3d": {"electrons_per_atom": 5.4, "centre_eV": -3.17, "lower_mark_eV": -4.6, "upper_mark_eV": -1.5}, "Pd 4d": {"electrons_per_atom": 9.3, "centre_eV": -3.04, "lower_mark_eV": -5.2, "upper_mark_eV": -1.1}, "B 2p": {"electrons_per_atom": 2.4, "centre_eV": -5.16, "lower_mark_eV": -6.7, "upper_mark_eV": -1.4}}, "states_at_the_fermi_level_per_eV_per_atom": 0.2, "mean_states_per_eV_per_atom_in_ranges_from_the_fermi_level": {"−1.5 to 0 eV": 0.86, "−0.3 to 0 eV": 0.25, "0 to 0.3 eV": 0.18, "0 to 1.5 eV": 0.31}, "shares_at_the_fermi_level_percent": {"Pd 4d": 37, "B 2p": 11, "Mn 3d": 11, "the rest": 40}, "states_at_the_fermi_level_per_eV_per_atom_of_its_element": {"Mn 3d": 0.1, "Pd 4d": 0.11, "B 2p": 0.21}}, "ground_state": {"method": "r²SCAN", "program": "our DFT code", "energy_above_hull_meV_per_atom": 66, "magnetic_order": "ferromagnetic"}, "notes_on_the_results": {"notes": ["Within 1.5 eV of the Fermi level the density of states, per eV and atom and averaged over about 0.1 eV, is highest (1.39) at −1.20 eV. Within 1.5 eV of the Fermi level it is lowest (0.17) at +0.50 eV.", "The rest of the states lies in shells that aren't named, such as most elements' outer s, or in no orbital, as between the atoms. At the Fermi level it is so large that the named shells are a poor description. Most metals' empty p shells aren't projected on, so their neighbours' counts and shares take in part of that weight.", "The remaining notes are on the crystal's structure and ground state.", "The crystal lies 66 meV per atom above another structure of this formula, one from Alexandria in space group Fm-3m."]}, "run_times": {"this_property": ["Our DFT code, r²SCAN single point with density of states (9 atoms, 405 k-points, 2,304-point k-mesh for the density of states, spin-polarised): 31 s on 16 vCPUs (AMD EPYC)."]}}